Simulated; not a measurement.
{"formula": "FeSe2", "space_group": "Pa-3", "property": "point defect", "of": {"defect": "I on Se's site"}, "method": {"name": "r²SCAN supercell at one k-point, searched from several starting structures in PBEsol, corrected for its size, and set against HSE06's band edges", "program": "VASP 6.6.1, with our DFT code for the band edges and the permittivity, and pydefect 0.10.1 for the correction"}, "notes": ["Only the nearest neighbours are listed, so longer bonds may be left out. HSE06 may make the gap of a non-magnetic compound of Fe far too wide, as it does pyrite's by over 1 eV, so levels may lie nearer one edge or both than is given. The edges' error also passes into the formation energies of charged states, and of those with a shallow or localised carrier.", "The remaining notes are on the crystal's structure and ground state.", "A real form can lie above another if it is made at high pressure or temperature. DFT can also misrank two forms, as r²SCAN puts rutile above anatase, and hcp Co above bcc."], "caution": "Some of these results are doubtful; see the notes after them.", "values": {"host_band_gap_eV": 1.58, "stable_charges": [1, 0], "transition_levels": [{"charges": "+1/0", "above_valence_band_eV": 1.57, "below_conduction_band_eV": 0.01, "kind": "shallow donor"}], "formation_energy_with_fermi_level_at_valence_band_top_eV": {"+1": 1.45, "0": 3.02}, "formation_energy_with_fermi_level_in_mid_gap_eV": 2.24, "growth_for_these_energies": {"favours_the_defect": "most", "chemical_potentials_from_elements_at_0_K_eV": {"I": -1.06, "Se": 0.0}, "in_equilibrium_with": ["the phases into which the crystal would decompose, in its place", "I₂ gas at 1000 K and 1 bar", "elemental Se"]}}, "structure": {"cell": {"a": 5.771}, "sites": [["Fe", "4a", 0, 0, 0], ["Se", "8c", 0.3775, 0.3775, 0.3775]], "relaxed_in": "r²SCAN", "starting_structure": "a calculated one from the Materials Project"}, "ground_state": {"method": "r²SCAN", "program": "our DFT code", "energy_above_hull_meV_per_atom": 52, "magnetic_order": "none"}, "notes_on_the_results": {"notes": ["Charges from +1 to −1 were calculated, in a supercell of 48 atoms whose images lie 10.0 Å apart. There, at one mean-value k-point, away from Γ, VASP relaxed ten defect structures with PBEsol, and then, with r²SCAN, the best at each charge that the defect held. A relaxation stops, often at its first step in the second functional, once it is predicted to gain under 4 meV more in the first or 8 meV in the second, and that gain is counted. One that runs out of steps may have up to 50 meV left. The size correction (after Kumagai and Oba) uses a static permittivity of 21, from our DFT code's perturbation theory with r²SCAN. That functional gives this crystal a direct gap of only 0.47 eV, so the permittivity is a rough one, from a coarse k-mesh that avoids the points of high symmetry.", "Aligned by the mean electrostatic potential, HSE06's valence-band top lies 0.89 eV below r²SCAN's, and its conduction-band bottom 0.22 eV above r²SCAN's, whose gap is 0.47 eV with the supercell's settings. Unless it is said below, a deep level stays put while those edges move, so its depth changes by that edge's shift.", "The level (+1/0) is shallow: no deeper state of its electron was found by a search that began in PBEsol, and a hydrogen-like model with a calculated band mass of 0.35 free-electron masses binds it by roughly 0.01 eV.", "At a charge of +1, it has 3 Fe at 2.46 Å and 1 Se at 2.63 Å, where Se had 3 Fe at 2.40 Å and 1 Se at 2.45 Å.", "These energies put the crystal 52 meV per atom above its competing phases of other formulas, so it is taken as level with them, which narrows the chemical potentials' range or fixes them.", "This method can miss carriers that trap themselves on low-spin Co in its oxides, so it may miss one on Fe here, and a shallow level may in truth be deep. At a charge of −1 the extra electrons spread widely from each of the search's usual starting structures that settled in PBEsol, whose conduction band lies too low. So four distorted starting structures were relaxed again at a k-point where that band lies 0.35 eV higher. None gave a settled structure with those electrons localised in the gap. A DX centre isn't ruled out.", "I₂ is taken as no richer than at 1000 K and 1 bar, and all else is at 0 K. No growth is in equilibrium with so unstable a crystal. Its own atoms' chemical potentials are on average 0.05 eV higher than those that are used, and one element's may be many times that, which would shift the formation energies, but not the levels.", "The remaining notes are on the crystal's structure and ground state.", "Another structure of this formula, a measured one (COD 9017436) in space group Pnnm, lies 31 meV per atom below the crystal.", "In r²SCAN, a gap as narrow as this crystal's is often half the real one, or less."], "on_the_method": {"known_error": "Twenty donors' levels were 0.15 eV from measured ones on average, but the seven deeper than 0.1 eV were 0.4 off and the worst 1.4; formation energies were 0.5 eV off for Schottky and Frenkel pairs, nearly all in halides, and a like calculation of neutral oxygen vacancies was 0.8 eV off."}}, "run_times": {"this_property": ["Our DFT code, r²SCAN single point (12 atoms, 54 k-points): 8 s on 4 vCPUs (Intel Xeon).", "Our DFT code, HSE06 single point with band energies (12 atoms, 5×5×5 k-mesh, bands at 1 k-point): 2.2 min on 16 vCPUs (Intel Xeon).", "Our DFT code, r²SCAN single point with band energies (12 atoms, 5×5×5 k-mesh, bands at 4 k-points): 4 s on 4 vCPUs (AMD EPYC).", "Our DFT code, r²SCAN DFPT permittivity and Born charges with their ground state (12 atoms, 54 k-points): 4.0 min on 4 vCPUs (AMD EPYC).", "Our DFT code, r²SCAN DFPT Γ-point phonons with their ground state (12 atoms, 54 k-points): 12 min on 16 vCPUs (Intel Xeon).", "pydefect, finite-size charge corrections, 9 runs: 2 to 3 s each on 4 vCPUs (AMD EPYC), summing to 20 s.", "Its runs, timed or not, include those on the perfect crystal, and any on an element, but not those behind its hull of competing phases."]}}